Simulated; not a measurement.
{"formula": "MnF2", "space_group": "P4_2/mnm", "property": "the optical frequencies, with the atoms that move in each", "method": {"name": "lattice dynamics at Γ, starting from the crystal as relaxed in r²SCAN+rVV10", "program": "our DFT code", "run_in": "r²SCAN+rVV10", "as_run": ["Our DFT code calculated the vibrations at Γ from displacements in r²SCAN+rVV10, for the relaxed crystal, in its magnetic order."], "in_general": "The harmonic frequencies at the zone centre of the primitive cell are calculated in the ground state's own method and magnetic order, for a metal or an insulator. They leave out the longitudinal shift, anharmonicity and the rest of the zone, so they can't show that a crystal is stable. Against 15 or more crystals' measurements, r²SCAN's and HSE06's highest frequency was typically 2 or 3% off, more if soft. Our DFT code gives the force constants, or VASP the forces on displaced atoms, from which our own scripts take them. The scripts impose the crystal's symmetry and the acoustic sum rule, and find the modes."}, "notes": ["Our DFT code calculated the vibrations at Γ from displacements in r²SCAN+rVV10, for the relaxed crystal, in its magnetic order."], "structure": {"cell": {"a": 4.844, "c": 3.288}, "sites": [["Mn", "2a", 0, 0, 0], ["F", "4f", 0.3037, 0.3037, 0]], "relaxed_in": "r²SCAN+rVV10", "starting_structure": "a measured one from the Crystallography Open Database"}, "values": {"lowest_optical_vibration_at_Γ_in_cm⁻¹": 34, "highest_vibration_at_Γ_without_the_longitudinal_shift_in_cm⁻¹": 484}, "notes_on_the_results": {"notes": ["Optical vibrations at Γ in cm⁻¹, each with the element that has the largest share of its kinetic energy: 34 (100% F), 114 (76% Mn), 146 (×2, 75% F), 216 (100% F), 238 (×2, 100% F), 259 (×2, 97% Mn), 285 (59% F), 328 (76% F), 338 (100% F), 375 (×2, 81% F), 484 (100% F). In a polar crystal these are the transverse frequencies.", "Each element's frequency in cm⁻¹, if one of its atoms moved in every primitive cell, all in step, with the other atoms held, as a root mean square over sites and directions: Mn 210 and F 275. That leaves out the forces between an atom and its own copies, the nearest 3.3 Å away, so an atom that moved alone could be far faster. The root mean square of all the frequencies at Γ, with the three acoustic ones as zero, is 255 cm⁻¹."]}, "run_times": {"this_calculation": ["Our DFT code, r²SCAN+rVV10 finite-difference Γ-point phonons with their ground state (6 atoms, 180 k-points, spin-polarised): 73 s on 16 vCPUs (Intel Xeon)."]}}